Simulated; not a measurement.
{"formula": "Sm3Ir2Si2", "space_group": "Cmcm", "property": "surface energy and work function", "of": {"face": "(0 0 1)", "terminations": ["SmIr, with Sm at 1.94 Å beneath it as cut", "Sm, with Si at 0.22 Å beneath it as cut"]}, "method": {"name": "r²SCAN on a slab", "program": "our DFT code", "known_error": "In our r²SCAN tests, work functions were 0.2 eV too low on average and up to 0.7 (37 faces of 16 crystals), and five elements' mean surface energies within 21% of measurement; compounds' are untested."}, "notes": ["The surface stress is rough: in our test on one face of a metal, it went from 0.8 to 1.9 N/m with the mesh and the thickness.", "The cut breaks 13.7 Sm–Ir (2.99 to 3.34 Å), 13.7 Sm–Sm (3.59 to 3.64 Å), 9.2 Sm–Si (3.10 Å) and 4.6 Ir–Si (2.52 Å) bonds per nm², for the two new faces together.", "The slab's two sides differ, so its energy and stress are their means, and any pair of numbers is in the order of the terminations.", "The slab is bare and stoichiometric. A learned potential (PET-OMat) chose its cut and starting positions, from which r²SCAN relaxed it, with its middle held. A reconstruction may have been missed, and no other thickness was tried.", "The values leave out spin–orbit coupling.", "The remaining notes are on the crystal's structure and ground state.", "Sm is calculated as trivalent, with its 4f electrons held in the core, so their moment and levels are left out. Its PAW file is pslibrary's, regenerated with an added f projector that was set by agreement with VASP.", "The ground state's values with spin–orbit coupling are our DFT code's without it, plus the changes that VASP finds in r²SCAN, since our DFT code can't add it with our PAW files that hold 4f electrons in the core."], "values": {"mean_surface_energy_J_per_m2": 1.37, "work_function_eV": [3.31, 2.52], "mean_tensile_surface_stress_averaged_over_directions_N_per_m": 1.8, "outer_atoms_move_out_from_slab_middle_A": [{"Sm": 0.03, "Ir": -0.25}, {"Sm": -0.02}]}, "structure": {"cell": {"a": 4.12, "b": 10.602, "c": 13.329}, "sites": [["Sm", "4c", 0, 0.02, 0.25], ["Sm", "8f", 0, 0.271, 0.6044], ["Ir", "4a", 0, 0, 0], ["Ir", "4c", 0, 0.3187, 0.25], ["Si", "8f", 0, 0.4408, 0.0879]], "relaxed_in": "r²SCAN", "starting_structure": "a measured one from the Crystallography Open Database", "slab": {"atoms": 14, "thickness_A": 13.3, "surface_cell": {"a": 4.12, "b": 5.69, "gamma": 68.8}}}, "ground_state": {"method": "r²SCAN", "program": "our DFT code", "energy_above_hull_meV_per_atom": 0, "magnetic_order_without_4f_moments": "none"}, "run_times": {"this_property": ["The learned potential PET-OMat, first guess at the structure, which DFT may not use (14 atoms): 7 s on 4 vCPUs (Intel Xeon).", "The learned potential PET-OMat, screening and relaxations of candidate slabs, 3 runs (at most 112 atoms): from 33 s (1 face) to 5.0 min (14 faces) on 16 vCPUs (Intel Xeon), summing to 6.1 min.", "Our DFT code, r²SCAN relaxation in a fixed cell, 3 runs (cell with vacuum): from 33 s (14 atoms, 81 k-points, 5 steps) to 92 s (70 atoms, 12 k-points, 6 steps) on 16 vCPUs (Intel Xeon), summing to 3.0 min.", "Our DFT code, r²SCAN single point, 6 runs: from 26 s (14 atoms, 980 k-points) to 1.9 min (14 atoms, 960 k-points) on 16 vCPUs, summing to 5.6 min.", "Together these used 3.9 vCPU-hours.", "These runs were for 3 cuts of its faces together."]}}